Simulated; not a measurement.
{"material": "amorphous Sb₁₆Ge₁₄Se₅₃Te₁₇", "nominal_atomic_percent": {"Ge": 14.0, "Sb": 16.0, "Se": 53.0, "Te": 17.0}, "how_its_cells_were_made": "A learned potential (a NEP) cooled 6 melts of about 100 atoms (starting temperature 1200 K) at 0.7 K/ps, under 0.3 GPa, and another, PET-MAD, annealed them. VASP, in r²SCAN+rVV10 without spin, then relaxed each glass's atoms and volume at 0 K. The melts were cooled under a load, which was chosen to bring six trial glasses near their measured densities. So fast a quench leaves more disorder than a real glass has, and the composition may really crystallise or unmix.", "cell": "Number 3 of 6. One cell's values scatter about the glass's.", "atoms_in_the_cell": {"Ge": 14, "Sb": 16, "Se": 53, "Te": 17}, "structure": {"method": "A learned potential's quench, last relaxed in r²SCAN+rVV10 by our DFT code.", "cubic_cell_side_angstrom": 14.598, "positions_angstrom": {"Ge": [[1.94, 9.22, 4.82], [13.12, 10.36, 4.73], [6.15, 9.4, 9.88], [3.59, 13.75, 13.81], [5.85, 14.03, 8.23], [10.36, 4.75, 14.25], [5.16, 5.87, 9.63], [14.36, 2.99, 8.91], [1.64, 12.24, 4.71], [1.79, 5.39, 10.92], [12.53, 3.3, 1.17], [9.12, 10.27, 3.7], [13.87, 14.57, 8.17], [7.52, 10.86, 6.93]], "Sb": [[2.56, 14.34, 10.45], [12.44, 0.17, 4.69], [4.65, 5.6, 13.17], [10.39, 6.92, 3.55], [13.73, 8.27, 0.31], [11.28, 4.31, 6.36], [10.66, 4.81, 10.67], [7.2, 12.56, 12.67], [13.64, 11.31, 12.4], [12.32, 0.34, 13.93], [6.88, 8.7, 13.51], [8.58, 13.85, 4.05], [4.02, 3.55, 3.22], [9.47, 7.27, 7.98], [1.42, 1.66, 14.55], [1.31, 5.48, 4.85]], "Se": [[7.78, 0.32, 9.31], [3.73, 1.3, 12.9], [2.36, 14.47, 5.12], [14.56, 8.52, 3.75], [10.19, 2.85, 1.11], [12.38, 9.04, 12.86], [6.15, 12.7, 6.27], [5.19, 9.98, 11.96], [8.74, 14.42, 13.72], [14.19, 12.41, 3.52], [2.08, 5.08, 13.26], [5.15, 4.03, 11.09], [5.26, 6.09, 3.25], [1.63, 8.32, 13.96], [0.31, 1.76, 6.93], [9.16, 4.67, 8.53], [13.27, 3.67, 4.64], [7.66, 11.8, 2.68], [4.63, 12.86, 9.85], [5.59, 12.9, 0.13], [14.51, 0.86, 12.58], [8.06, 10.72, 9.26], [13.87, 1.5, 1.83], [1.8, 4.79, 2.37], [8.58, 10.63, 13.72], [3.16, 7.32, 5.46], [1.32, 10.74, 6.57], [11.53, 7.1, 6.33], [10.93, 13.69, 2.91], [10.19, 6.85, 0.68], [7.37, 1.09, 2.59], [12.5, 12.43, 14.45], [10.8, 7.4, 10.24], [1.91, 3.26, 9.87], [4.56, 9.49, 8.15], [3.11, 7.09, 9.91], [8.78, 4.62, 12.48], [4.53, 1.34, 7.58], [2.96, 3.58, 5.56], [8.0, 8.2, 3.78], [12.68, 4.32, 13.58], [3.18, 10.85, 3.56], [5.51, 3.72, 0.15], [7.03, 7.21, 10.27], [12.69, 1.45, 9.66], [12.5, 13.14, 6.84], [2.05, 13.92, 1.04], [2.37, 12.45, 12.23], [12.39, 10.03, 8.82], [13.36, 5.11, 8.53], [9.69, 10.95, 5.93], [5.5, 5.18, 7.4], [0.7, 12.96, 9.07]], "Te": [[13.97, 6.53, 10.7], [9.95, 14.09, 8.05], [12.97, 5.33, 2.74], [11.4, 11.96, 10.56], [5.16, 9.52, 1.03], [6.16, 8.77, 6.21], [9.14, 4.47, 4.56], [6.57, 2.97, 8.08], [11.42, 9.88, 2.57], [0.01, 9.04, 9.27], [6.99, 5.35, 1.47], [4.21, 0.16, 3.37], [10.05, 1.46, 6.02], [3.56, 7.33, 1.47], [10.39, 0.02, 11.76], [0.76, 10.56, 0.36], [6.17, 1.6, 4.84]]}}, "density": {"method": "The volume that VASP's r²SCAN+rVV10 gave after the learned potential's quench.", "known_error": "It was about 4% under the measured density in 32 chalcogenide glasses and films.", "g_per_cm3": 4.97}, "thermal_conductivity": {"method": "Calculated by the harmonic theory of Allen and Feldman, in r²SCAN+rVV10 without spin, by our plane-wave PAW DFT code. That relaxed the cell's atoms again at its volume, to 0.003 eV/Å, and found its force constants by perturbation theory, at 300 eV and Γ. They were interpolated to 4×4×4 wavevectors, with the long-ranged forces of the Born charges. A mode's diffusivity sums its couplings to the others by the heat flux, and we gave that sum's delta function a Gaussian's standard deviation of 0.34 meV, which is four spacings of the lower half of the modes. The modes have Bose–Einstein statistics, and the structure is frozen at every temperature. Anharmonicity, the long free paths of sound waves, any electrons' heat and a film's interfaces are left out.", "known_error": "It usually reads low, and it failed its check on changes. For about 35 chalcogenide glasses and films at room temperature, it gave a median of about 0.75 of the measured value, and 0.6 to 1.15 for eight in ten. Most bulk selenides read about 0.7, as did Ge₂Sb₂Te₅, the best-measured film, while one laboratory's films and two Te-rich glasses mostly read high. It followed the changes among bulk Ge–Ga–Se glasses, but among like tellurides it did worse than assuming none. Other temperatures are unchecked, and many such glasses soften or crystallise below 600 K.", "at_300_k_w_per_m_k": 0.143, "along_x_y_and_z_at_300_k_w_per_m_k": [0.137, 0.155, 0.138], "by_temperature_w_per_m_k": {"100 K": 0.132, "150 K": 0.138, "200 K": 0.141, "250 K": 0.142, "300 K": 0.143, "400 K": 0.144, "500 K": 0.144, "600 K": 0.145}}, "dielectric_response": {"method": "Perturbation theory in r²SCAN+rVV10 by our DFT code, on one shifted k-point, with the ions' part from the harmonic modes at Γ. One soft mode can dominate that part in a cell.", "known_error": "These weren't checked against measurements, and defect levels in a quenched cell's gap can inflate them. In 99 chalcogenide cells the electronic constant was a median 6% above that of a method in VASP, and the static one 9%. In this cell, the program warned that the k-points may be too few for this response.", "electronic_dielectric_constant": 10.1, "static_dielectric_constant": 21.3, "mean_born_charges_e": {"Ge": 2.55, "Sb": 3.12, "Se": -1.64, "Te": 0.08}}, "run_times": ["r²SCAN+rVV10 relaxation, perturbation theory with a field and Allen–Feldman sums in our DFT code (100 atoms): 1,139 s on 16 vCPUs (AMD EPYC)."]}